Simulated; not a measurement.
{"formula": "ZrRh5Si", "space_group": "P4/mmm", "property": "orbital make-up of the electronic states", "method": {"name": "r²SCAN, with Löwdin's projections of the states", "program": "our DFT code", "known_error": "In our tests on 61 crystals, our DFT code and VASP agreed within 0.05 eV on a centre and 1 point on a share nine times in ten, but another choice of orbitals often changes a share by 10 to 60% of itself, and typically moves a centre by 0.1 eV, or by 0.3 for an early metal's d and 0.7 for a metal's p."}, "notes": ["Our DFT code projects the states on free atoms' orbitals, made orthogonal by Löwdin's method, and our own script averages over energy, so counts and shares are approximate.", "A shell's centre is the mean energy of the middle 80% of its filled states, over all its element's atoms, and its marks are the means around their 10% and 90% points. Its count includes its share of the bonds, so a formally empty shell has one too.", "Energies are from the Fermi level, and states are counted down to −12 eV, or −17 for Zr 4d and Si 3p. A shell may have gaps between its marks, so its centre is a mean and needn't be a level. Weight in a distant band can pull a mark far out, and the centre too.", "Densities of states are of both spins, and are converged to about 5%, except beside narrow peaks and in dips. Those at the Fermi level are averaged over about 0.1 eV, so beside a steep edge they take in its tail.", "The rest of the states lies in shells that aren't named, such as most elements' outer s, or in no orbital, as between the atoms. Most metals' empty p shells aren't projected on, so their neighbours' counts and shares take in part of that weight."], "values": {"filled_shells": {"Zr 4d": {"electrons_per_atom": 2.9, "centre_eV": -2.61, "lower_mark_eV": -4.7, "upper_mark_eV": -0.5}, "Rh 4d": {"electrons_per_atom": 8.3, "centre_eV": -2.52, "lower_mark_eV": -4.7, "upper_mark_eV": -0.7}, "Si 3p": {"electrons_per_atom": 2.7, "centre_eV": -4.0, "lower_mark_eV": -5.7, "upper_mark_eV": -0.8}}, "states_at_the_fermi_level_per_eV_per_atom": 0.64, "mean_states_per_eV_per_atom_in_ranges_from_the_fermi_level": {"−1.5 to 0 eV": 1.28, "−0.3 to 0 eV": 0.85, "0 to 0.3 eV": 0.62, "0 to 1.5 eV": 0.44}, "shares_at_the_fermi_level_percent": {"Rh 4d": 74, "Zr 4d": 10, "Si 3p": 5, "the rest": 12}, "states_at_the_fermi_level_per_eV_per_atom_of_its_element": {"Zr 4d": 0.44, "Rh 4d": 0.66, "Si 3p": 0.22}}, "structure": {"cell": {"a": 3.971, "c": 6.619}, "sites": [["Zr", "1a", 0, 0, 0], ["Rh", "1c", 0.5, 0.5, 0], ["Rh", "4i", 0, 0.5, 0.2936], ["Si", "1d", 0.5, 0.5, 0.5]], "relaxed_in": "r²SCAN", "starting_structure": "a calculated one from the Alexandria database"}, "ground_state": {"method": "r²SCAN", "program": "our DFT code", "energy_above_hull_meV_per_atom": 62, "magnetic_order": "none"}, "notes_on_the_results": {"notes": ["Within 1.5 eV of the Fermi level the density of states, per eV and atom and averaged over about 0.1 eV, is highest (1.73) at −1.40 eV. Within 1.5 eV of the Fermi level it is lowest (0.089) at the upper end of that range."]}, "run_times": {"this_property": ["Our DFT code, r²SCAN single point with density of states (7 atoms, 486 k-points, 2,890-point k-mesh for the density of states): 45 s on 4 vCPUs (Intel Xeon)."]}}